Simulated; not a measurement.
{"formula": "As2SeS2", "space_group": "P2_1/c", "property": "surface energy and band edges", "of": {"face": "(1 0 1)", "termination": "half a plane of As2S2, with AsSeS at 0.37 Å beneath it as cut"}, "method": {"name": "r²SCAN+rVV10 on a slab, with HSE06 for the band edges that are marked so", "program": "dft", "known_error": "In our tests on ten faces, ionisation energies were on average 0.4 eV off in HSE06 and 0.8 in r²SCAN, and up to 1.1 and 1.7 too low (MgO), and seven faces' affinities 0.3 and 0.4 eV off on average, and up to 0.9 and 1.2; the surface energy is untested."}, "notes": ["Layers, chains or molecules can stay where the learned potential left them, with forces under the limit, so the outer atoms' moves are unsure.", "The cut leaves half of one plane on each side, and a face that ends in a whole plane can have very different values.", "The cut breaks 3.0 As–Se (2.45 Å) and 1.5 As–S (2.26 Å) bonds per nm², for the two new faces together.", "The slab is bare and stoichiometric. A learned potential (PET-OMat) chose its cut and starting positions, from which r²SCAN+rVV10 relaxed it, with its middle held. A reconstruction may have been missed.", "The remaining notes are on the crystal's structure and ground state.", "The gap in r²SCAN+rVV10 is typically 20 to 30% too narrow, by our tests."], "caution": "Some of these results are doubtful; see the notes after them.", "structure": {"cell": {"a": 4.483, "b": 9.458, "c": 11.921, "beta": 107.48}, "sites": [["As", "4e", 0.053, 0.1288, 0.2785], ["As", "4e", 0.2881, 0.673, 0.9833], ["Se", "4e", 0.1802, 0.0825, 0.6633], ["S", "4e", 0.0602, 0.7044, 0.5987], ["S", "4e", 0.3688, 0.6313, 0.3831]], "relaxed_in": "r²SCAN+rVV10", "starting_structure": "a calculated one from the Alexandria database", "slab": {"atoms": 100, "thickness_A": 18.3, "surface_cell": {"a": 9.46, "b": 13.94, "gamma": 90.0}}}, "values": {"surface_energy_J_per_m2": 0.41, "ionisation_energy_eV": 5.59, "electron_affinity_eV": 4.36, "ionisation_energy_hse06_eV": 5.88, "electron_affinity_hse06_eV": 4.09, "gap_at_face_eV": 1.23, "tensile_surface_stress_averaged_over_directions_N_per_m": 0.1, "outer_atoms_move_out_from_slab_middle_A": {"S": 0.24, "As": 0.0}}, "ground_state": {"method": "r²SCAN+rVV10", "program": "dft", "energy_above_hull_meV_per_atom": 20, "magnetic_order": "none"}, "notes_on_the_results": {"notes": ["Relaxing forms new As–Se bonds of 2.17 Å in place of severed ones.", "It moves As atoms by up to 1.5 Å, so the values are of a face that has rearranged, and may no longer end as it was cut.", "Another cut of this face gives 0.34 J/m².", "The remaining notes are on the crystal's structure and ground state.", "The crystal lies 20 meV per atom above another structure of this formula, one from our own calculations in space group P2_1/c too but with its atoms arranged differently."]}, "run_times": {"this_property": ["The learned potential PET-OMat, first guess at the structure, which DFT may not use (20 atoms): 10 s on 4 vCPUs (Intel Xeon).", "The learned potential PET-OMat, screening and relaxations of candidate slabs, 3 runs (at most 128 atoms): from 2.6 min (1 face) to 5.4 min (14 faces) on 16 vCPUs, summing to 11 min.", "r²SCAN+rVV10 relaxation in a fixed cell, 10 runs (4 k-points, cell with vacuum): from 52 s (60 atoms, 6 steps) to 8.1 min (100 atoms, 11 steps) on 16 vCPUs, summing to 34 min.", "r²SCAN+rVV10 single point, 3 runs: from 16 s (20 atoms, 28 k-points) to 66 s (60 atoms, 6 k-points, cell with vacuum) on 4 vCPUs, summing to 1.7 min.", "r²SCAN+rVV10 single point, 15 runs: from 9 s (20 atoms, 42 k-points) to 1.8 min (100 atoms, 6 k-points, cell with vacuum) on 16 vCPUs (AMD EPYC), summing to 12 min.", "r²SCAN+rVV10 single point with band energies, 6 runs: from 9 s (20 atoms, 45 k-points, bands at 1 k-point) to 3.7 min (100 atoms, 6 k-points, bands at 12 k-points, cell with vacuum) on 16 vCPUs (AMD EPYC), summing to 13 min.", "r²SCAN+rVV10 single point with band energies (20 atoms, 20 k-points, bands at 1 k-point): 15 s on 4 vCPUs (AMD EPYC).", "HSE06 single point with band energies (20 atoms, 45 k-points, bands at 2 k-points): 35 s on 32 vCPUs (AMD EPYC).", "HSE06 single point, 5 runs (60 atoms, cell with vacuum): from 42 min (2 k-points) to 4.0 h (4 k-points) on 32 vCPUs (AMD EPYC), summing to 10 h.", "Together these used 347 vCPU-hours.", "These runs were for 5 cuts of its faces together."]}}